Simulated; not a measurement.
{"formula": "ThAu2Si2", "space_group": "I4/mmm", "property": "Seebeck coefficient against doping and temperature", "of": {"carriers": "electrons"}, "method": {"name": "Boltzmann equation at a constant relaxation time, on HSE06's bands with spin–orbit coupling, as our own script fitted them to its levels and r²SCAN's", "program": "The DFT code and BoltzTraP2 26.3.1", "known_error": "In our tests on five undoped semimetals at 300 K, it had the wrong sign in two, and missed the measured coefficients by 8 to 79 μV/K, while it gave another, Fe₂VAl, a false gap of about 1 eV. In later tests with the DFT code on ScAs and WSi₂, whose bands overlap by over 1 eV, it had the right signs, and missed their small coefficients by up to 7 μV/K. Our only test on a doped crystal whose bands overlap by over 0.1 eV in r²SCAN was Cu₃SbSe₄, which is really a semiconductor, and there it missed measured coefficients by up to 370 μV/K."}, "notes": ["Each mass is that of one parabolic band with as many electrons and the same conductivity or Seebeck coefficient. Those are of the electrons alone, and count the undoped crystal's own among them.", "The values without an axis are for grains of all orientations side by side.", "While one sign of carrier conducts, the coefficient depends on how the relaxation time changes with energy, and not on its length. The second set of values has scattering in proportion to the density of states, which in doped crystals missed measurements by more, nearly always falling short, and sometimes had the wrong sign. Among undoped semimetals it had the measured sign in CoSi, NbP, NbAs, TaAs and ScAs, but on r²SCAN's bands not in Fe₂VAl.", "Doping only moves the Fermi level in the static crystal's bands, which is crude at 10²¹ per cm³. Phonon drag and polarons are left out, and whether the crystal can be so doped or so heated isn't calculated."], "caution": "Some of these results are doubtful; see the notes after them.", "structure": {"cell": {"a": 4.355, "c": 10.098}, "sites": [["Th", "2a", 0, 0, 0], ["Au", "4d", 0, 0.5, 0.25], ["Si", "4e", 0, 0, 0.3855]], "relaxed_in": "r²SCAN", "starting_structure": "a calculated one from the Materials Project"}, "values": {"seebeck_coefficient_microvolt_per_K": null}, "ground_state": {"method": "r²SCAN", "program": "dft", "energy_above_hull_meV_per_atom": 2, "magnetic_order": "none"}, "notes_on_the_results": {"notes": ["The fit to HSE06's levels misses by more than our check allows. The interpolation misses further points by about 17 meV, which is more than our check allows. So the figures are only a guide, and aren't counted as this crystal's values.", "The bands are r²SCAN's, corrected by a fit to HSE06's own levels at 97 k-points. Near the edges the fit misses a point that is left out of it by about 147 meV, on average.", "The bands have an overlap of 1.94 eV, against an overlap of 1.48 eV in r²SCAN with spin–orbit coupling. A narrow gap or an overlap can change much with the method, and these results with it. HSE06 places f bands only roughly, so these results would be unreliable if the narrow f bands of Th lay near a band edge, which this calculation doesn't tell.", "Within 0.3 eV of their bottom, the conduction bands have minima at Γ (one valley).", "BoltzTraP2 interpolated the bands from 799 k-points that symmetry leaves distinct, and misses further points in and around the overlap by about 17 meV.", "If the real crystal has a gap, even HSE06 may leave it too narrow or closed, since the structure was relaxed without one, which can move the bonds that set it.", "The undoped crystal's own electrons and holes change the coefficient by 10 μV/K or more up to 10²¹ per cm³ at 300 K, up to 10²¹ at 600 K and up to 10²¹ at 900 K, and the second set's often at heavier doping and lower temperature too. Those values, of which some even have their sign reversed, hang on the overlap, and on giving electrons and holes the same relaxation time.", "The undoped values hang on the overlap, and the coefficient above all on the assumption that electrons and holes have the same relaxation time. At 300 K the two sets disagree even in its sign, so the bands alone don't settle it.", "No doping that was calculated gives the coefficient the carriers' own sign, so they have no power factor."]}, "run_times": {"this_property": ["r²SCAN+SOC single point with band energies, 9 runs (5 atoms, 512 k-points): from 10 s (bands at 48 k-points) to 17 s (bands at 127 k-points) on 16 vCPUs (AMD EPYC), summing to 2.0 min.", "r²SCAN+SOC single point with band energies (5 atoms, 512 k-points, bands at 12 k-points): 22 s on 4 vCPUs (AMD EPYC).", "Gaussian-process model of a hybrid's correction to the bands, 5 runs: 2 s each on 4 vCPUs (Intel Xeon), summing to 10 s.", "HSE06+SOC single point with band energies, 4 runs (5 atoms, 75 k-points, light settings): from 35 s (bands at 20 k-points) to 45 s (bands at 25 k-points) on 16 vCPUs (AMD EPYC), summing to 2.6 min.", "BoltzTraP2, band interpolation and Boltzmann transport (5 atoms, 11 bands, 799 irreducible k-points): 48 s on 4 vCPUs (Intel Xeon).", "BoltzTraP2, band interpolation and search for valleys (5 atoms, 11 bands, 799 irreducible k-points): 36 s on 4 vCPUs (Intel Xeon).", "Together these used 82 vCPU-minutes."]}}